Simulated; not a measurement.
{"material": "amorphous Si₅₄B₂₈Ca₁₈ oxide", "family": "silicate glasses and oxynitrides", "design": {"base": "Si", "second": "B", "second_percent": 28, "third": "Ca", "third_percent": 18, "fourth": null, "fourth_percent": 0, "nitrogen": 0}, "nominal_atomic_percent": {"B": 10.45, "Ca": 6.72, "O": 62.69, "Si": 20.15}, "method": "One cell of this glass, which learned potentials quenched from the melt and DFT then relaxed. One cell's values scatter about the glass's. Springs kept the hot anions from pairing. So fast a quench leaves more disorder than a real glass has, and the composition may really crystallise or unmix. VASP then calculated the cells in r²SCAN+rVV10 at one k-point, without spin. A cell counts as relaxed if no force is over 0.15 eV/Å. A learned potential proposes how the ions follow a strain or a field, and directions in which it slides are pinned. That can leave one cell's modulus a fifth too high. The moduli are Voigt's averages, an upper bound. Neighbours are counted within 1.32 times the cation's usual distance to its three nearest anions, and their means are over the cations. The mean bond length averages each kind of bond's median. The formation energy is from the elements' crystals and molecules, whose runs had their own cutoff and k-meshes, with no correction. The electrons' responses are plain r²SCAN's. The spectrum is of independent electrons on a finer mesh, with the empty bands raised by HSE06's shift. Tauc's line is fitted where α is 30,000 to 200,000 per cm, and no gap is given where it ends well below the cells' lowest transitions. The index is at 633 nm, from ε∞ in a finite field, with that spectrum's dispersion.", "check_against_measurements": {"summary": "Against measurements on dense films and bulk glasses of oxides and oxynitrides, this method's mean error, and its root-mean-square error in a change, were: density 1% low and 5% (45 cases); Young's modulus 18% low and 21% (29 cases); index 1% high and 3% (34 cases); dielectric constant κ 3% low and 37% (76 cases); Tauc gap 13% low and 23% (31 cases, and 1 with no value). Over amorphous materials of all sorts, they were 1% high and 2% for 50 bond lengths, and 1% high and 13% for 53 coordination numbers. No formation energy or thermal conductivity was compared.", "properties": {"density": {"bar": "met", "least_change_taken_as_resolved": "12%"}, "Young's modulus": {"bar": "missed, with an error in a change of 21% (23% among films), against a bar of 11% and 64% for predicting no change", "least_change_taken_as_resolved": "26%"}, "refractive index": {"bar": "missed, with an error in a change of 4.1% among films, against a bar of 3.5% and 19% for predicting no change", "least_change_taken_as_resolved": "7%"}, "dielectric constant κ": {"bar": "missed, with an error in a change of 37% (45% among films), against a bar of 15% and 90% for predicting no change", "least_change_taken_as_resolved": "57%"}, "Tauc gap": {"bar": "missed, with an error in a change of 23%, against a bar of 9% and 39% for predicting no change", "least_change_taken_as_resolved": "26%"}, "mean bond length": {"bar": "missed, with an error in a change of 2.7% among films, against a bar of 2% and 22% for predicting no change", "least_change_taken_as_resolved": "4%"}, "mean coordination number": {"bar": "missed, with an error in a change of 13% (15% among films), against a bar of 10% and 69% for predicting no change", "least_change_taken_as_resolved": "17%"}}}, "atoms_in_the_cell": {"B": 10, "Ca": 7, "O": 62, "Si": 20}, "density_g_per_cm3": 2.301, "youngs_modulus_gpa": 56.541, "mean_coordination": 4.162, "mean_bond_length_angstrom": 1.808, "formation_energy_ev_per_atom": -2.93, "bulk_modulus_gpa": 30.864, "shear_modulus_gpa": 23.664, "failures": [], "structure_from_the_learned_potential": {"cubic_cell_side_angstrom": 11.227, "positions_angstrom": {"B": [[9.964, 0.552, 3.878], [7.179, 4.004, 5.377], [3.27, 11.194, 2.221], [1.783, 5.46, 2.966], [8.444, 9.482, 2.081], [2.635, 1.524, 0.45], [0.004, 3.946, 7.734], [2.011, 3.318, 1.886], [10.666, 0.862, 9.824], [5.824, 2.017, 0.495]], "Ca": [[0.436, 1.381, 6.788], [10.111, 2.029, 1.443], [6.98, 2.355, 2.968], [1.9, 10.167, 10.255], [5.915, 10.068, 0.176], [4.201, 4.663, 0.461], [10.926, 7.775, 1.554]], "O": [[3.954, 10.395, 6.786], [6.464, 2.943, 5.125], [11.023, 8.139, 8.333], [7.722, 5.755, 0.15], [4.209, 1.329, 8.143], [1.759, 8.723, 0.834], [3.022, 9.078, 4.668], [1.179, 3.051, 8.281], [8.8, 7.048, 9.34], [3.774, 7.719, 2.504], [10.096, 8.917, 10.68], [0.027, 0.396, 3.331], [8.147, 3.859, 8.969], [10.43, 8.952, 5.895], [10.479, 0.185, 11.087], [7.906, 9.525, 5.014], [8.4, 3.451, 1.587], [1.957, 1.642, 10.479], [7.177, 9.13, 2.514], [1.112, 2.272, 4.879], [6.55, 5.887, 8.985], [7.302, 4.754, 6.576], [8.979, 1.072, 3.177], [5.552, 1.815, 10.311], [4.011, 10.276, 9.523], [1.508, 6.593, 2.23], [9.211, 5.881, 2.323], [10.829, 4.866, 8.765], [6.129, 0.903, 1.192], [6.201, 10.782, 8.1], [8.094, 1.431, 8.018], [11.209, 6.707, 10.528], [0.404, 4.505, 6.519], [6.674, 8.103, 10.612], [7.71, 7.064, 4.177], [5.512, 8.611, 4.31], [2.582, 4.507, 2.354], [10.135, 4.602, 0.191], [1.683, 11.134, 5.438], [0.788, 2.903, 1.959], [0.136, 0.284, 8.873], [3.013, 2.623, 1.148], [8.226, 10.717, 9.764], [10.101, 5.997, 4.786], [8.714, 10.222, 7.329], [5.675, 3.534, 8.2], [1.365, 4.304, 10.596], [3.567, 3.452, 9.607], [9.582, 9.08, 2.594], [7.982, 4.489, 4.29], [0.868, 6.98, 6.128], [4.182, 10.208, 2.481], [9.928, 2.049, 9.852], [5.749, 3.246, 1.028], [1.327, 5.269, 4.203], [3.366, 6.634, 0.167], [1.681, 9.207, 7.049], [8.329, 10.279, 0.943], [2.667, 0.677, 3.184], [10.146, 2.971, 7.435], [2.948, 0.252, 0.873], [9.829, 0.171, 5.245]], "Si": [[6.917, 4.555, 8.131], [10.225, 7.664, 9.62], [1.366, 0.932, 4.134], [9.207, 10.007, 5.813], [4.819, 2.509, 9.058], [8.746, 5.848, 3.918], [4.575, 10.953, 8.193], [1.977, 3.116, 9.662], [2.668, 7.466, 1.289], [9.28, 10.305, 10.899], [8.751, 4.883, 1.049], [0.323, 5.632, 5.415], [7.104, 8.537, 4.029], [7.35, 6.774, 10.123], [0.347, 8.308, 6.824], [4.14, 8.901, 3.515], [7.755, 11.105, 8.257], [2.646, 9.952, 5.972], [11.185, 5.076, 10.308], [9.056, 2.611, 8.565]]}}, "structure_relaxed_by_dft": {"cubic_cell_side_angstrom": 11.192, "positions_angstrom": {"B": [[9.954, 0.509, 3.821], [7.225, 3.943, 5.397], [3.267, 11.147, 2.184], [1.775, 5.427, 2.925], [8.409, 9.525, 2.112], [2.636, 1.508, 0.411], [0.002, 3.951, 7.699], [2.039, 3.297, 1.857], [10.66, 0.852, 9.767], [5.784, 2.018, 0.547]], "Ca": [[0.413, 1.423, 6.716], [10.1, 2.012, 1.419], [6.98, 2.318, 3.003], [1.871, 10.118, 10.208], [5.871, 10.017, 0.23], [4.218, 4.672, 0.451], [10.869, 7.786, 1.608]], "O": [[3.939, 10.354, 6.763], [6.585, 2.826, 5.204], [10.988, 8.139, 8.342], [7.646, 5.699, 0.161], [4.202, 1.322, 8.131], [1.73, 8.71, 0.842], [2.968, 9.055, 4.637], [1.181, 3.054, 8.231], [8.785, 6.989, 9.342], [3.704, 7.643, 2.505], [10.027, 8.866, 10.7], [0.058, 0.367, 3.27], [8.134, 3.883, 8.997], [10.357, 8.875, 5.88], [10.503, 0.153, 11.028], [7.838, 9.498, 5.031], [8.381, 3.409, 1.595], [1.961, 1.629, 10.403], [7.131, 9.163, 2.522], [1.071, 2.297, 4.793], [6.511, 5.896, 8.958], [7.341, 4.746, 6.573], [8.96, 1.024, 3.127], [5.529, 1.85, 10.313], [3.985, 10.234, 9.506], [1.462, 6.529, 2.153], [9.171, 5.862, 2.293], [10.823, 4.893, 8.723], [6.046, 0.882, 1.229], [6.18, 10.735, 8.081], [8.033, 1.458, 8.043], [11.191, 6.69, 10.534], [0.383, 4.468, 6.463], [6.698, 8.098, 10.62], [7.68, 7.054, 4.13], [5.46, 8.548, 4.288], [2.604, 4.484, 2.333], [10.079, 4.57, 0.162], [1.702, 11.15, 5.404], [0.815, 2.876, 1.929], [0.149, 0.294, 8.794], [3.029, 2.611, 1.096], [8.208, 10.687, 9.743], [10.069, 5.993, 4.751], [8.706, 10.233, 7.309], [5.687, 3.522, 8.17], [1.362, 4.279, 10.568], [3.564, 3.467, 9.553], [9.535, 9.107, 2.647], [7.942, 4.477, 4.263], [0.862, 6.945, 6.139], [4.149, 10.131, 2.443], [9.915, 2.039, 9.842], [5.726, 3.242, 1.1], [1.334, 5.276, 4.172], [3.344, 6.621, 0.124], [1.639, 9.214, 7.015], [8.317, 10.315, 0.97], [2.693, 0.691, 3.146], [10.092, 2.977, 7.43], [2.935, 0.232, 0.838], [9.829, 0.135, 5.193]], "Si": [[6.916, 4.56, 8.121], [10.199, 7.635, 9.624], [1.38, 0.95, 4.075], [9.168, 9.967, 5.793], [4.819, 2.511, 9.031], [8.713, 5.832, 3.891], [4.555, 10.906, 8.175], [1.98, 3.113, 9.611], [2.626, 7.429, 1.255], [9.254, 10.284, 10.881], [8.708, 4.842, 1.038], [0.326, 5.616, 5.383], [7.054, 8.521, 4.02], [7.325, 6.751, 10.111], [0.33, 8.278, 6.82], [4.089, 8.839, 3.495], [7.726, 11.084, 8.243], [2.623, 9.94, 5.945], [11.156, 5.064, 10.279], [9.019, 2.62, 8.576]]}}, "run_times": ["melt and quench on the learned potential PET-MAD-S 1.6 (with VASP's single points, to correct its pressure), 6 runs (97 to 104 atoms): 5,890 to 6,641 s each on 4 vCPUs (AMD EPYC).", "r²SCAN+rVV10 relaxation in VASP, 6 runs (97 to 104 atoms): 266 to 995 s each on 16 vCPUs (AMD EPYC, Intel Xeon).", "r²SCAN response to a field in VASP, 4 runs (97 to 104 atoms): 1,309 to 2,704 s each on 16 vCPUs (AMD EPYC, Intel Xeon).", "r²SCAN+rVV10 force constants in VASP, 4 runs (97 to 104 atoms): 604 to 1,273 s each on 16 vCPUs (AMD EPYC).", "r²SCAN+rVV10 elastic constants in VASP, 6 runs (97 to 104 atoms): 771 to 1,602 s each on 16 vCPUs (AMD EPYC, Intel Xeon).", "HSE06 levels in VASP, 4 runs (97 to 104 atoms): 116 to 199 s each on 16 vCPUs (AMD EPYC).", "r²SCAN optical spectrum in VASP, 4 runs (97 to 104 atoms): 458 to 947 s each on 16 vCPUs (AMD EPYC, Intel Xeon).", "r²SCAN response to a field in VASP (again, by damped steps, as the Born charges had missed their sum rule) (104 atoms): 3,139 s on 16 vCPUs (AMD EPYC)."]}